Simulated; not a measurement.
{"formula": "Tm10S19", "space_group": "P4_2/n", "property": "band gap", "method": {"name": "HSE06, without phonons or spin–orbit coupling", "program": "our DFT code", "known_error": "In our tests on six semiconductors with 4f electrons in the core, HSE06's gap was narrower than the measured one, mostly an edge of absorption, by 0.35 eV on average and by up to 0.6."}, "notes": ["HSE06's band edges were sought on its k-mesh, at points where the ground state's bands lie at or near their edges, and where its own levels pointed to a narrower gap. So a place that symmetry doesn't fix is usually taken from those bands, and is only rough.", "Real 4f levels can lie within the gap, and absorb light below it.", "Coordinates of k are in the reciprocal axes of the conventional cell.", "The remaining notes are on the crystal's structure and ground state.", "Tm is calculated as trivalent, with its 4f electrons held in the core, so their moment and levels are left out. Its PAW file is pslibrary's, regenerated with an added f projector that was set by agreement with VASP.", "Tm's empty 4f level may really lie below the conduction band, and narrow the gap."], "structure": {"origin_choice": 2, "cell": {"a": 8.528, "c": 15.543}, "sites": [["Tm", "4e", 0.75, 0.25, 0.1157], ["Tm", "8g", 0.0412, 0.1516, 0.3786], ["Tm", "8g", 0.0539, 0.1453, 0.8957], ["S", "2a", 0.25, 0.25, 0.25], ["S", "4e", 0.75, 0.25, 0.4357], ["S", "8g", 0.0289, 0.6918, 0.2502], ["S", "8g", 0.0482, 0.1516, 0.0715], ["S", "8g", 0.0539, 0.1492, 0.5617], ["S", "8g", 0.0701, 0.6162, 0.7502]], "relaxed_in": "r²SCAN", "starting_structure": "a calculated one from the Materials Project"}, "values": {"band_gap_eV": 1.23, "gap_type": "indirect, but nearly direct", "valence_top_at": "near k = (0.15, 0.05, 0.02)", "conduction_bottom_at": "Γ", "least_direct_gap_eV": 1.25, "least_direct_gap_at": "Γ"}, "ground_state": {"method": "r²SCAN", "program": "our DFT code", "energy_above_hull_meV_per_atom": 27, "band_gap_eV": 0.8, "magnetic_order_without_4f_moments": "none"}, "notes_on_the_results": {"notes": ["At their nearest, the two edges' k-points lie 0.12 Å⁻¹ apart."]}, "run_times": {"this_property": ["Our DFT code, HSE06 single point with band energies (58 atoms, 4 k-points, bands at 3 k-points): 4.9 min on 32 vCPUs (AMD EPYC)."]}}